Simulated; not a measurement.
{"formula": "Pd2Pt3Ag", "space_group": "P4/mmm", "property": "plasma frequency and Fermi velocity", "method": {"name": "r²SCAN", "program": "The DFT code and BoltzTraP2 26.3.1", "known_error": "In our tests on 28 metals, its plasma frequencies missed the measured ones by 13% in the median and were mostly too high, most of all in the magnets Fe and FeSn, at 1.7 and 2.6 times the measured."}, "notes": ["BoltzTraP2 interpolated the bands from 9408 irreducible k-points. The sums over the Fermi surface are at 300 K, without spin–orbit coupling. The plasma frequency is Drude's, unscreened. All electrons are taken to have one mean free path λ, which isn't calculated. Correlations that make electrons heavier are left out.", "These are the figures of the magnetic order that is given, and can change much with that order.", "The remaining notes are on the crystal's structure and ground state.", "The magnetic orders were compared without spin–orbit coupling, which is strong on Pt, and can change which is lowest."], "caution": "The crystal's structure or ground state is in some doubt; see the notes after the results.", "structure": {"cell": {"a": 2.768, "c": 12.099}, "sites": [["Pd", "2g", 0, 0, 0.1626], ["Pt", "1c", 0.5, 0.5, 0], ["Pt", "2h", 0.5, 0.5, 0.3249], ["Ag", "1b", 0, 0, 0.5]], "relaxed_in": "r²SCAN", "starting_structure": "a calculated one from the Alexandria database"}, "values": {"plasma_frequency_eV": 6.02, "rms_fermi_velocity_1e5_m_per_s": 4.37, "resistivity_times_mean_free_path_1e-16_ohm_m2": 7.61, "lowest_plasma_frequency_eV": 4.79, "highest_plasma_frequency_eV": 6.55, "resistivity_times_mean_free_path_along_best_axis_1e-16_ohm_m2": 6.36, "resistivity_times_mean_free_path_along_worst_axis_1e-16_ohm_m2": 12.6, "spin_polarisation_of_current_percent": 11}, "ground_state": {"method": "r²SCAN", "program": "dft", "energy_above_hull_meV_per_atom": 38, "magnetic_order": "ferromagnetic", "kind_of_order_is_decided_in_this_method": false}, "notes_on_the_results": {"notes": ["The plasma frequency is 6.55 eV in the ab plane and 4.79 along c, with a root mean square of 6.02.", "The resistivity times λ is 6.36 × 10⁻¹⁶ Ω m² in the ab plane and 12.6 along c, with a harmonic mean of 7.61.", "The mean plasma frequency is 4.49 eV for the majority spin and 4.02 eV for the minority spin, which add in squares. In these sums the two spins have 0.45 and 0.67 states per eV and atom, with root-mean-square velocities of 5.12 and 3.77 × 10⁵ m/s. With one relaxation time, the current's spin polarisation is 11%, in favour of the majority spin.", "The remaining notes are on the crystal's structure and ground state.", "The magnetic order is undecided, since the lowest states are too close to rank with confidence. DFT often gives a metal weak moments that the real one lacks, so this one's may not be real.", "Spin–orbit coupling takes the ground state's density of states at the Fermi level from 1.13 to 1.39 per eV per atom. So large a change may come from a sharp peak, and is then unreliable.", "Spin–orbit coupling takes the ground state's largest spin moment from 0.42 to 0.21 μB."]}, "run_times": {"this_property": ["r²SCAN single point with band energies (6 atoms, 900 k-points, bands at 98 k-points, spin-polarised): 27 s on 4 vCPUs (AMD EPYC).", "r²SCAN single point with band energies, 34 runs (6 atoms, 900 k-points, spin-polarised): from 10 s (bands at 553 k-points) to 23 s (bands at 510 k-points) on 16 vCPUs (AMD EPYC), summing to 8.8 min.", "BoltzTraP2, band interpolation and Boltzmann transport, 4 runs (6 atoms): from 29 s (27 bands, 98 irreducible k-points) to 59 s (28 bands, 1,368 irreducible k-points) on 4 vCPUs (AMD EPYC), summing to 2.9 min.", "BoltzTraP2, band interpolation and Boltzmann transport, 2 runs (6 atoms, 28 bands): 1.9 min (3,570 irreducible k-points) and 8.3 min (9,408 irreducible k-points) on 32 vCPUs.", "Together these used 8.0 vCPU-hours."]}}